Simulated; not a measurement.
{"formula": "Al2PuBr8", "space_group": "C2/c", "property": "magnetic ordering temperature, exchange couplings and magnons", "method": {"name": "r²SCAN+rVV10 fit to collinear orders' energies, with a classical Monte Carlo", "program": "The DFT code and UppASD 6.0.2", "known_error": "Our tests had too few crystals with such spins to give its error."}, "notes": ["These values belong to the calculated collinear order, which may well not be the real one, and another order would have others.", "The couplings are from the energies of collinear orders, with the relaxed crystal held. 10 runs were made, in cells of up to 44 atoms. The k-meshes have 18 to 27 points. The order's distortion, which is averaged out of the structure, is left out of these runs too. It lowers the calculated order, so the model can understate that order's stability and its ordering temperature.", "The Curie–Weiss temperature is much rougher than an ordering temperature, and can have the wrong sign where couplings compete.", "With the same couplings, quantum spins S would have mean-field and Curie–Weiss temperatures (S + 1)/S times as large as these classical ones.", "The remaining notes are on the crystal's structure and ground state.", "A partly filled 5f shell has several states in r²SCAN, and a calculation can end in one that is up to 0.1 eV per atom above the lowest, with another gap and another ranking of the magnetic orders.", "r²SCAN puts the filled 5f levels of plutonium too high and the empty ones too low, so the real gap may be much wider than r²SCAN's, as it was by 1.5 to 2 eV in our tests of three dioxides.", "With spin–orbit coupling a gap in r²SCAN+rVV10 is usually too narrow, so it needn't be nearer the real one than the gap without.", "r²SCAN+rVV10 can choose the wrong magnetic order, or give one to a crystal that really has none."], "caution": "Some of these results are doubtful; see the notes after them.", "values": {"curie_temperature_K": null}, "structure": {"cell": {"a": 17.269, "b": 9.892, "c": 10.599, "beta": 125.83}, "sites": [["Al", "8f", 0.0968, 0.26, 0.057], ["Pu", "4e", 0, 0.0301, 0.25], ["Br", "8f", 0.0605, 0.1722, 0.5906], ["Br", "8f", 0.1081, 0.47, 0.9885], ["Br", "8f", 0.1447, 0.2424, 0.3119], ["Br", "8f", 0.1843, 0.1025, 1.026]], "relaxed_in": "r²SCAN+rVV10", "starting_structure": "a calculated one from the Alexandria database"}, "ground_state": {"method": "r²SCAN+rVV10", "program": "dft", "energy_above_hull_meV_per_atom": 51, "magnetic_order": "ferromagnetic", "kind_of_order_is_decided_in_this_method": false}, "notes_on_the_results": {"notes": ["Because of the f moments of Pu, none of the figures below is given as a value.", "They are fitted to E = −Σ J e·e over pairs of unit vectors, so a positive J favours parallel spins. There are 3 couplings, out to 8.9 Å, which take in those of longer bonds. Of the couplings, 2 are too small to tell from none, and taken as none. The fit misses the energies by 0.24 meV per spin, where those energies span 4.1 meV per spin. So large a misfit could hide weak couplings that matter, so the results are rough. The spins are Pu 6.0 μB, by the orders' net moments. Spin–orbit coupling is left out, and the functional describes the f moments of Pu badly, so what follows may be far from the truth.", "The chief couplings in meV, each with the first atom's number of such neighbours: Pu–Pu +1.80 (2 at 5.33 Å).", "All of one atom's couplings add up to: Pu +3.60 meV.", "In the model this order is stable against every small turn, so no spiral, canting or other order lies lower.", "In a classical Monte Carlo (UppASD) it orders at 0.46 K, against 14 K in mean field. Its couplings of over a twentieth of the strongest join the spins only into chains. The Monte Carlo's figure then rests on what little holds the order together, and on the shape of the sample that was simulated, so it isn't given as a value. Whether and where the real crystal orders would also depend on quantum fluctuations and on the anisotropy, which is left out. The Curie–Weiss temperature is +14 K for these classical spins.", "Magnons, by UppASD's linear spin-wave theory without anisotropy: their band is 2.4 meV wide, and some spins twist almost freely, at least in one direction, so no stiffness is given for the long waves.", "The remaining notes are on the crystal's structure and ground state.", "The ground state's moments on plutonium are the spins alone, without the orbital moments that spin–orbit coupling brings. The real moments on plutonium, and their order, may be quite different, or they may vanish.", "The magnetic order is undecided, since an order that lay near or below parallel spins in rougher runs has no final run on this structure.", "Relaxing the crystal in its magnetic order failed or led to another order, so its structure is not its own minimum.", "A distortion to a lower symmetry shifts atoms by up to 0.03 Å, which is averaged out in the structure that is given."]}, "run_times": {"this_property": ["r²SCAN+rVV10 single point, 10 runs (spin-polarised): from 5.0 min (22 atoms, 3×3×3 k-mesh) to 64 min (44 atoms, 18 k-points) on 16 vCPUs, summing to 4.2 h.", "UppASD, classical Heisenberg Monte Carlo temperature scan with the model's ground state and spin waves (4 spins and 4 couplings per cell, supercells of some thousands of spins): 19 s on 16 vCPUs (AMD EPYC).", "Together these used 68 vCPU-hours."]}}